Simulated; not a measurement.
{"formula": "AgCuAlF6", "space_group": "C2/c", "property": "magnetic ground state among collinear orders", "method": {"name": "r²SCAN+U (U = 3 eV on Cu)", "program": "dft", "known_error": "It can choose the wrong order, or give one to a crystal that really has none, and on three antiferromagnets of divalent Cu in our tests, r²SCAN with a U made the strongest coupling 1.3 to 1.9 times the measured one. Its competing phases and elements may have used one too. Put on one zero, their energies agreed within 0.13 meV per atom in nine of ten, but about one magnetic run in fifty ended in another state."}, "notes": ["The moments are spins alone, and a site's is that within a sphere whose radius is about 0.4 of its atom's shortest bond.", "A label such as F2 counts that element's sites, in the structure's order.", "In our tests on five chlorides and bromides, the gap in r²SCAN with a U was up to 1.5 eV too narrow. We have tested no fluoride, whose gap may be several eV too narrow.", "Where Cu is beyond divalent, the gap and the moments can be false: r²SCAN with a U gave both to LaCuO₃, whose films are paramagnetic metals (Wang et al., arXiv:2504.07369, 2025).", "With a U, an order of the d orbitals can distort a crystal far more than it really does."], "caution": "Some of these results are doubtful; see the notes after them.", "values": {"magnetic_order": "antiferromagnetic", "kind_of_order_is_decided_in_this_method": false, "net_moment_μB_per_formula_unit": 0.0, "site_moments_μB": {"Cu": [0.81, -0.81], "F2": [0.05, -0.05]}, "list_of_orders": [{"order": "spins opposed in all of the Cu–Cu pairs at 5.06 Å, all at 5.89 Å and half at 6.01 Å", "energy_meV_per_magnetic_atom": -0.2}, {"order": "spins opposed in all of the Cu–Cu pairs at 5.06 Å, half at 5.89 Å and none at 6.01 Å", "energy_meV_per_magnetic_atom": -0.2}, {"order": "spins opposed in all of the Cu–Cu pairs at 5.06 Å, half at 5.89 Å and all at 6.01 Å", "energy_meV_per_magnetic_atom": -0.2}, {"order": "spins opposed in all of the Cu–Cu pairs at 5.06 Å, none at 5.89 Å and half at 6.01 Å", "energy_meV_per_magnetic_atom": -0.2}, {"order": "the ground state's order (spins opposed in none of the Cu–Cu pairs at 5.06 Å, all at 5.89 Å and all at 6.01 Å)", "energy_meV_per_magnetic_atom": -0.1}, {"order": "parallel spins", "energy_meV_per_magnetic_atom": 0}]}, "structure": {"cell": {"a": 5.06, "b": 9.031, "c": 10.303, "beta": 90.49}, "sites": [["Ag", "4a", 0, 0, 0], ["Cu", "4e", 0, 0.329, 0.25], ["Al", "4e", 0, 0.6631, 0.25], ["F", "8f", 0.1384, 0.4819, 0.6526], ["F", "8f", 0.1763, 0.1932, 0.656], ["F", "8f", 0.2169, 0.1781, 0.1439]], "relaxed_in": "r²SCAN+U (U = 3 eV on Cu)", "starting_structure": "a calculated one from the Alexandria database"}, "ground_state": {"method": "r²SCAN+U", "program": "dft", "energy_above_hull_meV_per_atom": 43}, "notes_on_the_results": {"notes": ["By their coarse meshes of k-points, the list's energies can be several meV off.", "The lowest orders that were compared lie within 1 meV per magnetic atom of each other, so in this method the crystal would order only below about 10 K, if at all, unless other pairs of spins couple more strongly.", "The crystal's relaxation began in space group P-31c with 18 atoms in the primitive cell, and didn't keep that symmetry.", "The magnetic order is undecided, since the lowest states are too close to rank with confidence. One of them has a net moment of 1.0 μB per formula unit, and the values are for another. Spins are parallel out to 5.18 Å, and opposed in all of the Cu–Cu pairs at 5.89 Å and in all at 5.93 Å. The spins form alternating (001) layers, 5.2 Å apart.", "This is the lowest state found from 11 collinear starts. The list's distances and energies, per Cu, are from rougher runs with fewer k-points, on the structure relaxed from parallel spins. With the full k-points, and relaxed only where that promised a gain, this state lies 0.1 meV per Cu below parallel spins. Relaxing this order promised next to no gain, so its structure is the one to which the parallel start relaxed. The order that is lowest in the list has no final run to set against this one, so the pattern of the opposed spins is in doubt. The gap depends on the order: in r²SCAN+U and on the same k-points, another state, with a net moment of 1.0 μB per formula unit, has a gap that is 0.06 eV narrower. The list leaves out further states, from −0.1 up.", "The electrons with a U may settle in several states, and this is the lowest that a search found in this cell. The orbitals with a U have less symmetry than the starting structure, and the atoms were free to follow. A run that starts from free atoms' orbitals, with high parallel spins, ends instead in a metal. That lies 55 meV per atom above the lowest state that a search of the orbitals finds, with both on a starting guess that a learned potential had relaxed and DFT hadn't."]}}